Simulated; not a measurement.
{"formula": "LaEuGe2O7", "space_group": "C2", "property": "Bader charges", "method": {"name": "r²SCAN, with Bader's analysis of the density", "program": "our DFT code", "known_error": "In our tests on over 100 crystals, our DFT code's and VASP's mean charges of an element differed by 0.01 e in the median, and by about 0.3 e at most, in perchlorates, where our DFT code's match a calculation with all the electrons."}, "notes": ["A Bader charge is not an oxidation state: in a salt it's usually smaller, and in an alloy it also counts how the atoms share the space.", "Our own script averages the atoms' charges, and gives any maximum of the density on a bond between two like atoms of a non-metal or metalloid to those atoms.", "The remaining notes are on the crystal's structure and ground state.", "r²SCAN puts Eu's filled 4f levels too high, which narrows the gap of a compound of divalent Eu or closes it, and its volume can be 5% too small. It also binds trivalent Eu too weakly, by about 0.6 eV for each Eu atom beyond its usual error, in our test against measurement.", "Beside the open 4f shell of trivalent Ce, Eu or Yb, the gap in r²SCAN usually opens at the 4f levels, and was 4 to 8 times too narrow in our tests on five oxides.", "r²SCAN can choose the wrong magnetic order, or give one to a crystal that really has none."], "caution": "The crystal's structure or ground state is in some doubt; see the notes after the results.", "values": {"mean_charges_e": {"La": 2.25, "Eu": 2.17, "Ge": 2.48, "O": -1.34}, "mean_basin_volumes_Å3": {"La": 19.6, "Eu": 16.0, "Ge": 8.0, "O": 16.5}}, "structure": {"cell": {"a": 7.314, "b": 9.461, "c": 4.915, "beta": 101.25}, "sites": [["La", "2a", 0, 0, 0], ["Eu", "2a", 0, 0.3953, 0], ["Ge", "4c", 0.2193, 0.7089, 0.4162], ["O", "2b", 0, 0.7545, 0.5], ["O", "4c", 0.1174, 0.2015, 0.2746], ["O", "4c", 0.2197, 0.5538, 0.224], ["O", "4c", 0.2456, 0.3576, 0.7805]], "relaxed_in": "r²SCAN", "starting_structure": "a calculated one from the Alexandria database"}, "ground_state": {"method": "r²SCAN", "program": "our DFT code", "energy_above_hull_meV_per_atom": 33, "magnetic_order": "ferromagnetic", "kind_of_order_is_decided_in_this_method": false}, "notes_on_the_results": {"notes": ["The remaining notes are on the crystal's structure and ground state.", "Its Eu has a moment of about 6 μB, which marks it as trivalent, or nearly so. The real trivalent ion has no moment in its ground state, since its orbital moment, which is left out here, cancels its spin. r²SCAN also puts its one empty majority-spin 4f level at or just above the Fermi level, which closes any real gap or makes it far too narrow.", "The magnetic order is undecided, since the lowest states are too close to rank with confidence."]}, "run_times": {"this_property": ["Our DFT code, r²SCAN single point with Bader charges (11 atoms, 250 k-points, spin-polarised): 68 s on 16 vCPUs (Intel Xeon)."]}}